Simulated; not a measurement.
{"subject": "Diffusion of one S adatom on bare InP(110)", "series": ["Adatoms on bare InP(110), in which the adatom changes", "S adatoms on bare faces of compounds and semiconductors, in which the substrate changes"], "substrate": "The cell has In₃₀P₃₀ and one adatom, in 12.49 × 11.77 Å at 90°, and is 24.3 Å high. The slab was cut from the bulk crystal, with 5 atomic layers and a bare, relaxed back. The lowest 2 are held. Its lattice constants are r²SCAN+rVV10's. The clean slab was relaxed in each semilocal method, also from one random shake, which found nothing lower by over 0.02 eV.", "method": {"r²SCAN+rVV10": "Plane-wave PAW in the DFT code, with a cutoff of 450 eV (the middle of a smooth one), 2 × 2 k-points shifted off Γ, Gaussian smearing of 0.01 eV extrapolated to zero, and a dipole correction. Spin is collinear, with a free moment. Each site and saddle is converged to 0.03 eV/Å on DFT's own forces, and each saddle's DFT curvature along its path is negative or nearly zero, unless a doubt says otherwise. Forces had an SCF tolerance of 1e-6 eV an atom, which is looser than the default. Each energy had the default, and the program's search for lower electronic states.", "rev-vdW-DF2": "Converged in the same way in the same cell, with a cutoff of 420 eV. Its points began at r²SCAN+rVV10's, and it had no search of its own for other sites or paths.", "PBEsol": "Converged in the same way in the same cell, with a cutoff of 420 eV. Its points began at r²SCAN+rVV10's, and it had no search of its own for other sites or paths.", "HSE06+D3(BJ)": "Single points on r²SCAN+rVV10's structures, at 420 eV, with the search for lower electronic states. D3 has its published weights, under which its coefficients can jump along a path, so the barriers are HSE06's without it. Only each route's highest saddle was repeated.", "search": "The learned potential PET-MAD-S v1.6.0, corrected to this case's 40 r²SCAN+rVV10 points, proposed the structures. From 17 unlike places it found 5 sites and traced 11 paths between sites. Exchange with the surface's atoms isn't covered. Every energy here is DFT's, but which sites a saddle joins, and the stability of each point in other directions, rest on that corrected potential. One more round let routes stop at minima beneath the surface that lie above the lowest site, and gave no clearly lower route on the corrected potential.", "left_out": "The energies have no zero-point or thermal part, and no spin–orbit coupling. The cell is neutral, and the surface has no defects but those named."}, "known_errors": ["Against 87 measured barriers on flat faces, mostly of metals, r²SCAN+rVV10's median error is 26% (0.08 eV), more often too high than too low, which misses our mark of 20%. Between cases that share an adatom or a substrate and differ by over 0.1 eV, it has the right order in 169 of 186 pairs, with a mean error of 47% of the mean difference. The measurements have errors too, and those of different laboratories sometimes differ severalfold. Only 9 of them aren't on metals (Ge(001), Si(001), TiO2(110), graphene), and there the median error is 31% (0.09 eV), or 26% in PBEsol.", "Against 26 measured adsorption energies of metal atoms, nearly all on metals, r²SCAN+rVV10's median error is 26% (0.53 eV; always guessing the measured median gives 15%), and it binds too strongly in 21. That misses our mark of 10%.", "A harder search from other starts, begun on another potential, was made for 19 random cases of this sort (4 slower ones, on the less symmetric faces above all, had not ended, and may do worse). It changed 1 of 18 barriers by over 0.03 eV (+0.12 eV), and 3 more had a value in only one of the searches. Rearranged structures are only met by chance, and it met one over 0.1 eV below the usual search's lowest in 4 of those cases. In one its lowest site was 0.1 eV (3%) lower.", "Thicker or wider slabs of this sort weren't tried with an adatom."], "meanings": "An adsorption energy is from the clean slab and the free atom, and is negative where the atom binds. A barrier for hopping is the highest saddle on the lowest route that was found from the adatom's lowest site to a copy of it, less that site's energy. A structure counts as rearranged, and not as a site, if an atom of the slab has left its place, or if the adatom lies over 2 Å below where it would touch the slab from above (by covalent radii).", "doubts": ["Some of these results are doubtful; see the notes after them."], "energies_eV": {"barrier for hopping, in any other direction": {"r²SCAN+rVV10": 0.958, "rev-vdW-DF2": 0.826, "PBEsol": 0.801, "HSE06": 1.081}, "adsorption energy": {"r²SCAN+rVV10": -3.259, "rev-vdW-DF2": -3.354, "PBEsol": -3.507, "HSE06+D3(BJ)": -3.234}}, "not_found": ["r²SCAN+rVV10 has no barrier for hopping in the easiest direction, as it didn't converge on a saddle at the top of the path."], "agreement_between_methods": ["The adsorption energy spans 0.273 eV among these 4 methods, or 8% of their mean size.", "They agree on the sign of each energy that more than one of them gives."], "rates_per_second": {"about": "At 25, 100, 250 and 400 °C, for crossing one copy of that saddle from the site that its barrier counts from, by transition-state theory with no tunnelling or recrossing. Every method takes r²SCAN+rVV10's prefactors, which treat the adatom alone, on a held slab, as a quantum harmonic oscillator. The prefactors haven't been checked against measurements, and an error of 0.1 eV in a barrier changes a rate 49-fold at 25 °C and 5.6-fold at 400 °C.", "hopping, in any other direction": {"prefactor": "4.6e12, 4.5e12, 4.4e12, 4.3e12 (from vibrations of 2.8, 4.3 and 10.5 THz at the site, and 5.4 and 5.5 THz across the saddle)", "r²SCAN+rVV10": "3.0e-4, 5.2e-1, 2.6e3, 2.9e5", "rev-vdW-DF2": "5.1e-2, 3.1e1, 4.8e4, 2.8e6", "PBEsol": "1.3e-1, 6.8e1, 8.4e4, 4.4e6", "HSE06": "2.5e-6, 1.1e-2, 1.7e2, 3.5e4", "fastest_over_slowest": "5.4e4, 6.0e3, 5.0e2, 1.2e2"}}, "routes_in_r²SCAN+rVV10": {"barrier for hopping, in any other direction": "The route runs across the [1-10] chains. On the corrected potential the route has 4 moves, of 0.4, 2.7, 1.0 and 2.3 Å, and advances by (0.0, -5.9) Å."}, "sites_and_saddles_in_r²SCAN+rVV10": {"lowest site": {"nearest_neighbours_A": "1 P at 2.07", "height_over_the_clean_slab's_outermost_atom_A": 0.87, "most_displaced_atom_of_the_slab": "In, by 0.60 Å", "adatom's_Bader_charge_e": -0.76, "adatom's_Hirshfeld_moment_muB": 0.0, "highest_filled_and_lowest_empty_level_at_the_sampled_k_points_from_the_vacuum_eV": {"r²SCAN+rVV10": [-5.67, -3.95], "HSE06+D3(BJ)": [-5.89, -3.76]}, "atoms_around_the_adatom_A": "S 0.00 0.00 0.00; P -0.18 -1.73 -1.12; In 1.47 2.25 -1.31; In -0.32 -0.58 -3.42; P 1.76 0.81 -3.35; In -2.44 2.64 -1.45; In 1.95 -3.10 -1.48; P -0.38 3.91 -0.83; P -2.42 0.85 -3.23; In -2.44 -2.99 -1.44"}, "saddle of the hop in another direction": {"energy_over_the_lowest_site_eV": 0.958, "nearest_neighbours_A": "2 In at 2.67", "height_over_the_clean_slab's_outermost_atom_A": 0.49, "most_displaced_atom_of_the_slab": "In, by 0.29 Å", "adatom's_Bader_charge_e": -0.63, "adatom's_Hirshfeld_moment_muB": 0.0, "highest_filled_and_lowest_empty_level_at_the_sampled_k_points_from_the_vacuum_eV": {"r²SCAN+rVV10": [-5.73, -4.55], "HSE06+D3(BJ)": [-5.95, -4.33]}, "adatom's_rough_share_of_the_motion_along_the_path": 0.78, "atoms_around_the_adatom_A": "S 0.00 0.00 0.00; In -2.05 1.38 -1.01; In 2.05 1.38 -1.02; P 0.00 -2.75 -0.54; P 0.00 2.80 -0.38; In 0.00 -1.62 -2.86; P 2.12 -0.24 -2.95; P -2.12 -0.24 -2.95"}, "other site 1": {"energy_over_the_lowest_site_eV": 0.001, "nearest_neighbours_A": "1 P at 2.04", "height_over_the_clean_slab's_outermost_atom_A": 0.9, "most_displaced_atom_of_the_slab": "In, by 0.26 Å", "adatom's_Bader_charge_e": -0.79, "adatom's_Hirshfeld_moment_muB": 0.0, "highest_filled_and_lowest_empty_level_at_the_sampled_k_points_from_the_vacuum_eV": {"r²SCAN+rVV10": [-5.6, -3.96]}, "atoms_around_the_adatom_A": "S 0.00 0.00 0.00; P 0.00 -1.71 -1.12; In 0.00 -0.51 -3.39; In 1.98 2.63 -1.45; In -2.00 2.63 -1.45; In 2.19 -2.99 -1.49; In -2.20 -2.99 -1.49; P 2.08 0.92 -3.29; P -2.09 0.92 -3.29; P -0.01 4.04 -0.86"}, "other site 2": {"energy_over_the_lowest_site_eV": 0.464, "nearest_neighbours_A": "1 P at 2.12, 1 In at 2.53", "height_over_the_clean_slab's_outermost_atom_A": 1.31, "most_displaced_atom_of_the_slab": "P, by 0.84 Å", "adatom's_Bader_charge_e": -0.72, "adatom's_Hirshfeld_moment_muB": 0.0, "highest_filled_and_lowest_empty_level_at_the_sampled_k_points_from_the_vacuum_eV": {"r²SCAN+rVV10": [-5.4, -3.94]}, "atoms_around_the_adatom_A": "S 0.00 0.00 0.00; P 0.64 0.28 -2.00; In -1.70 -0.77 -1.71; In 2.96 -0.64 -2.10; P -3.59 0.79 -1.29; In 0.64 2.22 -3.59"}}, "clean_surface": {"band_edges_on_a_Γ_centred_2x2_mesh_from_the_vacuum_eV": {"r²SCAN+rVV10": [-5.41, -4.07], "HSE06+D3(BJ)": [-5.6, -3.91]}, "the_same_at_the_k_points_of_the_adatom's_runs,_which_can_miss_the_edges": {"r²SCAN+rVV10": [-5.66, -3.79], "HSE06+D3(BJ)": [-5.86, -3.61]}}, "free_atom": {"moment_muB": {"r²SCAN+rVV10": 2.0, "rev-vdW-DF2": 2.0, "PBEsol": 2.0, "HSE06+D3(BJ)": 2.0}}, "notes_on_the_results": {"doubts": ["At the lowest site an atom far from the adatom has moved by 0.4 Å, so its energy probably depends on the cell's size."]}, "run_times": ["r²SCAN+rVV10 relaxation of a clean slab (60 atoms): 77 s on 16 vCPUs (AMD EPYC).", "search for sites and paths on the learned potential PET-MAD-S v1.6.0 (61 atoms): 201 s on 8 vCPUs (AMD EPYC).", "r²SCAN+rVV10 single points that steer the search in the DFT code, 12 runs (61 atoms): 12 to 23 s each on one H100.", "search for sites and paths on the learned potential PET-MAD-S v1.6.0, corrected to the DFT points so far, 5 runs (61 atoms): 154 to 1,033 s each on 8 vCPUs (AMD EPYC, Intel Xeon).", "r²SCAN+rVV10 points that settle a minimum, and its search for lower states, in the DFT code, 3 runs (61 atoms): 26 to 37 s each on one H100.", "r²SCAN+rVV10 points that settle a saddle, and its search for lower states, in the DFT code, 3 runs (61 atoms): 29 to 58 s each on one H100.", "r²SCAN+rVV10 single point of a clean slab, with the search for lower states, in the DFT code (60 atoms): 274 s on 16 vCPUs (Intel Xeon).", "r²SCAN+rVV10 states of a free atom in the DFT code (1 atoms): 236 s on 8 vCPUs (AMD EPYC).", "r²SCAN+rVV10 single point of a clean slab, for its band edges, in the DFT code (60 atoms): 9 s on one H200.", "r²SCAN+rVV10 single points for the adatom's vibrations in the DFT code, 2 runs (61 atoms): 17 to 26 s each on one H100.", "rev-vdW-DF2 relaxation of a clean slab, 2 runs (60 atoms): 17 to 62 s each on 16 vCPUs (AMD EPYC).", "rev-vdW-DF2 single point of a clean slab, with the search for lower states, in the DFT code (60 atoms): 73 s on 16 vCPUs (AMD EPYC).", "rev-vdW-DF2 states of a free atom in the DFT code (1 atoms): 130 s on 8 vCPUs (AMD EPYC).", "rev-vdW-DF2 points that settle a saddle, and its search for lower states, in the DFT code (61 atoms): 46 s on one H100.", "rev-vdW-DF2 points that settle a minimum, and its search for lower states, in the DFT code (61 atoms): 26 s on one H100.", "PBEsol relaxation of a clean slab, 2 runs (60 atoms): 11 to 44 s each on 16 vCPUs (AMD EPYC).", "PBEsol single point of a clean slab, with the search for lower states, in the DFT code (60 atoms): 38 s on 16 vCPUs (AMD EPYC).", "PBEsol states of a free atom in the DFT code (1 atoms): 37 s on 8 vCPUs (AMD EPYC).", "PBEsol points that settle a saddle, and its search for lower states, in the DFT code (61 atoms): 35 s on one H100.", "PBEsol points that settle a minimum, and its search for lower states, in the DFT code (61 atoms): 21 s on one H100.", "HSE06+D3(BJ) single point of a clean slab, with the search for lower states, in the DFT code (60 atoms): 29 s on one H200.", "HSE06+D3(BJ) states of a free atom in the DFT code (1 atoms): 141 s on 8 vCPUs (AMD EPYC 9755).", "HSE06+D3(BJ) single point of a clean slab, for its band edges, in the DFT code (60 atoms): 9 s on one H200.", "HSE06+D3(BJ) single points, with the search for lower states, in the DFT code (61 atoms): 40 s on one H100."]}